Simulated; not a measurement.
{"formula": "YScO3", "space_group": "Imma", "property": "electric field gradients and quadrupole couplings", "method": {"name": "r²SCAN", "program": "dft", "known_error": "In our tests on 74 crystals, 83 quadrupole couplings of various elements lay typically 10% from the measured ones, and within 25% four times in five, though small ones can be far off."}, "notes": ["The gradients are for atoms at rest. Vzz is the tensor's principal value of largest size. A coupling is the size of eQVzz/h, for the isotope's tabulated quadrupole moment Q (Stone, IAEA, INDC(NDS)-0833, 2021). A site's number counts its element's sites in the structure's order.", "The remaining notes are on the crystal's structure and ground state.", "The gap in r²SCAN is typically 20 to 30% too narrow, by our tests."], "caution": "Some of these results are doubtful; see the notes after them.", "values": {"sites": {"Y": {"Vzz_1e21_V_per_m2": -10.1, "asymmetry": 0.6}, "Sc": {"Vzz_1e21_V_per_m2": 2.89, "asymmetry": 0.83, "Vzz_axis": "at 83° to its shortest bond (to O)", "isotope": "45Sc", "quadrupole_coupling_size_MHz": 15.4, "highest_NQR_line_MHz": 3.05}, "O1": {"Vzz_1e21_V_per_m2": -1.31, "asymmetry": 0.05, "isotope": "17O", "quadrupole_coupling_size_MHz": 0.811, "highest_NQR_line_MHz": 0.243}, "O2": {"Vzz_1e21_V_per_m2": 2.04, "asymmetry": 0.77, "isotope": "17O", "quadrupole_coupling_size_MHz": 1.26, "highest_NQR_line_MHz": 0.346}}}, "structure": {"cell": {"a": 5.605, "b": 8.101, "c": 5.509}, "sites": [["Y", "4e", 0, 0.25, 0.4657], ["Sc", "4a", 0, 0, 0], ["O", "4e", 0, 0.25, 0.8648], ["O", "8g", 0.25, 0.0775, 0.25]], "relaxed_in": "r²SCAN", "starting_structure": "a calculated one from the Alexandria database"}, "ground_state": {"method": "r²SCAN", "program": "dft", "energy_above_hull_meV_per_atom": 83, "magnetic_order": "none"}, "notes_on_the_results": {"notes": ["Where the asymmetry is near 1, Vzz's sign and axis say little.", "The remaining notes are on the crystal's structure and ground state.", "Another structure of this formula, one from the Materials Project in space group Pnma, lies 67 meV per atom below the crystal."]}, "run_times": {"this_property": ["r²SCAN single point with electric field gradients (10 atoms, 300 k-points): 9 s on 4 vCPUs (AMD EPYC)."]}}